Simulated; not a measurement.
{"formula": "C18H10F2N2O4", "space_group": "P-1", "property": "band gap under pressure", "method": {"name": "r²SCAN+rVV10, from cells of slightly less and more volume with the shape and atoms relaxed, at 0 K", "program": "dft", "known_error": "In our tests of r²SCAN on nine mostly stiff crystals without moments, the gap's dE/d ln V was on average 1.0 eV from the measured one and its dE/dP 7 meV per GPa, though a soft crystal's error per GPa can be many times that."}, "caution": "Some of these results are doubtful; see the notes after them.", "structure": {"cell": {"a": 3.846, "b": 8.81, "c": 11.111, "alpha": 103.88, "beta": 95.15, "gamma": 97.5}, "sites": [["C", "2i", 0.0227, 0.2274, 0.4809], ["C", "2i", 0.0058, 0.8467, 0.9166], ["C", "2i", 0.0376, 0.8164, 0.4119], ["C", "2i", 0.1384, 0.2744, 0.706], ["C", "2i", 0.1905, 0.0331, 0.124], ["C", "2i", 0.1818, 0.8842, 0.034], ["C", "2i", 0.2662, 0.3656, 0.4876], ["C", "2i", 0.3702, 0.4096, 0.7165], ["C", "2i", 0.4404, 0.4592, 0.6077], ["H", "2i", 0.141, 0.3123, 0.2486], ["H", "2i", 0.0849, 0.2358, 0.7886], ["H", "2i", 0.112, 0.8403, 0.6098], ["H", "2i", 0.2242, 0.9212, 0.4153], ["H", "2i", 0.4962, 0.5198, 0.1938], ["O", "2i", 0.0079, 0.7105, 0.8386], ["O", "2i", 0.3491, 0.0654, 0.23], ["N", "2i", 0.3309, 0.409, 0.3833], ["F", "2i", 0.3619, 0.7793, 0.0713]], "relaxed_in": "r²SCAN+rVV10", "starting_structure": "a measured one from the Crystallography Open Database"}, "values": {"gap_slope_with_pressure_meV_per_GPa": null, "gap_slope_with_log_volume_eV": null, "least_direct_gap_slope_with_log_volume_eV": null, "hydrostatic_bulk_modulus_GPa": null}, "ground_state": {"method": "r²SCAN+rVV10", "program": "dft", "energy_above_hull_meV_per_atom": 326, "band_gap_eV": 1.3, "magnetic_order": "none"}, "notes_on_the_results": {"notes": ["Under pressure the cell's shape doesn't follow smoothly, so the numbers that follow may be far off, and don't count as results. With 2% less and more volume (steps of 0.02 in ln V), and the shape and atoms relaxed, the pressure changes by +0.24 and −0.20 GPa, which is a bulk modulus of 10.9 GPa. Each 1% of volume changes a by 0.97%, b by 0.08% and c by 0.05%, and the angles too. The r²SCAN+rVV10 gap changes by +28 meV when squeezed and by −16 meV when stretched. Those make no single slope. The squeezed side alone gives a dE/d ln V of −1.39 eV and the stretched side −0.81, and neither counts as a result. The least direct gap changes by +51 meV when squeezed and by −37 meV when stretched. Those make no single slope. The squeezed side alone gives a dE/d ln V of −2.54 eV and the stretched side −1.85, and neither counts as a result.", "The remaining notes are on the crystal's structure and ground state.", "Its volume ends 9% smaller than in the measured structure from which it began. The calculation leaves out thermal and zero-point expansion.", "In our tests on crystals of molecules, so narrow a gap in r²SCAN+rVV10 was typically 25 to 40% narrower than HSE06's, which may itself be too narrow."]}, "run_times": {"this_property": ["r²SCAN+rVV10 relaxation in a fixed cell, 11 runs (36 atoms, 120 k-points): from 15 s (1 step) to 83 s (8 steps) on 16 vCPUs, summing to 8.7 min.", "r²SCAN+rVV10 single point with band energies, 3 runs (36 atoms, 32 k-points): from 8 s (bands at 62 k-points) to 9 s (bands at 63 k-points) on 16 vCPUs (AMD EPYC), summing to 26 s.", "Together these used 2.4 vCPU-hours."]}}